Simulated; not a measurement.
{"formula": "Y2In2SeS3", "space_group": "P3m1", "property": "refractive index and optical absorption", "method": {"name": "r²SCAN+rVV10 by independent particles, moved to HSE06's gap, without excitons, local fields, phonons or spin–orbit coupling", "program": "dft", "known_error": "In our tests on 54 crystals with direct gaps over 1.2 eV, it missed the refractive index measured below the gap by 3% on average, while Abbe numbers were about a quarter too high, and absorption near the edge was often only half the measured."}, "notes": ["The onsets share the error of HSE06's gap. In our tests on 150 semiconductors to which it gave 1 to 4 eV, HSE06 missed the measured gap by 0.3 eV on average, and was up to about 1 eV too narrow in ionic ones."], "caution": "Some of these results are doubtful; see the notes after them.", "values": {"refractive_index_at_long_wavelengths": 2.8, "electronic_permittivity": 7.82, "refractive_index_at_589_nm": 3.13, "refractive_index_at_589_nm_by_polarisation": {"across c": 3.09, "along c": 3.21}, "birefringence_at_long_wavelengths": 0.108, "birefringence_at_589_nm": 0.116, "abbe_number": null, "onset_of_direct_absorption_at_1_per_μm_eV": 2.53, "onset_above_band_gap_eV": 1.16, "onset_of_direct_absorption_at_10_per_μm_eV": 2.87, "direct_absorption_at_589_nm_per_μm": 0, "efficiency_of_an_ideal_solar_cell_0.5_μm_thick_by_direct_absorption_percent": 5.8}, "structure": {"cell": {"a": 3.983, "c": 15.096}, "sites": [["Y", "1a", 0, 0, 0], ["Y", "1a", 0, 0, 0.4925], ["In", "1b", "1/3", "2/3", 0.2438], ["In", "1c", "2/3", "1/3", 0.7508], ["Se", "1b", "1/3", "2/3", 0.6049], ["S", "1b", "1/3", "2/3", 0.9022], ["S", "1c", "2/3", "1/3", 0.1015], ["S", "1c", "2/3", "1/3", 0.3953]], "relaxed_in": "r²SCAN+rVV10", "starting_structure": "a calculated one from the Open Quantum Materials Database"}, "ground_state": {"method": "r²SCAN+rVV10", "program": "dft", "energy_above_hull_meV_per_atom": 87, "magnetic_order": "none"}, "notes_on_the_results": {"notes": ["Every transition is moved up by 0.33 eV, which makes the least direct gap 2.41 eV, as in HSE06. The band gap in HSE06 is 1.36 eV, and without phonons nothing is absorbed between the two.", "The transition across r²SCAN+rVV10's least direct gap, at M, is forbidden or nearly so: its Kane energy 2|p|²/m is under 0.01 eV. The first transition at that point whose mean Kane energy is 1 eV or more lies 0.43 eV higher.", "The polarisations' onsets lie close together: their spread, from where one reaches 1 per μm to where all do, is 0.08 eV.", "Up to 9 eV, the mean ε₂, smoothed, has peaks of 8.0 at 3.3 eV and 16 at 4.7 eV.", "The mean index rises by 0.4237 from 656 to 486 nm, for an Abbe number of 5.0, which doesn't count, since the crystal absorbs at or near those wavelengths.", "Sunlight (AM1.5G) offers 34.3 mA/cm² above the band gap of 1.36 eV, of which a film 500 nm thick on a mirror, with no reflection at its front, absorbs 6.2 by direct transitions. With only the radiative loss of a perfect absorber with that gap, a film's efficiency would be 5.8%. With so indirect a gap a real film also absorbs with a phonon's help, as silicon does, and could be far more efficient.", "Spin–orbit coupling, which is left out, narrows the band gap by 0.05 eV, and may move the onsets by as much.", "The remaining notes are on the crystal's structure and ground state.", "At its size, the gap in r²SCAN+rVV10 is typically 20 to 40% too narrow, by our tests, and can be under half the real one."]}, "run_times": {"this_property": ["HSE06 single point with band energies (8 atoms, 98 k-points, bands at 5 k-points): 40 s on 16 vCPUs (AMD EPYC).", "r²SCAN+rVV10 single point with independent-particle optics, 2 runs (8 atoms, 98 k-points): 31 s (1 k-point for the optics, 25 empty bands) and 5.6 min (48 empty bands) on 4 vCPUs (AMD EPYC).", "Together these used 35 vCPU-minutes."]}}